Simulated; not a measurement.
{"series": "Capture at the levels of Sr_La in rhombohedral LaAlO₃", "what_changes": "the charge", "about": "These values are gathered from the members' own records, and the series may have further members that aren't given here. A pair of members is compared in the methods that have both. The methods disagree on it if two put it in opposite orders, each by more than any stated margin, and it's otherwise too close to tell if one is within that margin. Signs are counted likewise. A percentage is null where the mean size is within the margin. Agreement between methods doesn't show that they're right.", "quantities": [{"quantity": "the level above the valence band, in eV", "methods_and_checks": ["DFT, in supercells of 120 to 224 sites, with the screened hybrid HSE06, r²SCAN with 1/ε∞ of exact exchange (DD-r²SCAN), the middle-range hybrid HISS and plain r²SCAN. Each has its own band edges and its own curves, along the line between the two charges' minima. A small v is a vacancy. HSE06's levels passed their lab check, missing 55 measured ones, mostly in Si, Ge and GaN, by 0.13 eV on average (10% of the gap), while HISS's and r²SCAN's failed it. HSE06's differences within a host missed by 0.14 eV, nearly their own mean size, its only three in oxides were about 0.4 eV too shallow, and no gate oxide or silicon nitride was checked."], "members": [{"member": "(+1/0)", "note": "Its own record has further notes.", "HSE06": 0.12, "DD-r²SCAN": 0.53, "HISS": 0.46}, {"member": "(0/-1)", "HSE06": 0.22, "DD-r²SCAN": 0.64, "HISS": 0.59}], "agreement": {"margin": 0.03, "all methods": {"on_each_member's_sign": {"agree": 2, "disagree": 0}, "on_each_pair's_order": {"disagree": 0}}, "DD-r²SCAN against HSE06": {"on_each_member's_sign": {"agree": 2, "disagree": 0}, "on_each_pair's_order": {"disagree": 0}, "mean_difference": 0.415, "mean_absolute_difference_as_percent_of_the_mean_size": 244.1, "mean_absolute_difference_in_changes_between_members_as_percent_of_their_mean_size": 10.0}, "HISS against HSE06": {"on_each_member's_sign": {"agree": 2, "disagree": 0}, "on_each_pair's_order": {"disagree": 0}, "mean_difference": 0.355, "mean_absolute_difference_as_percent_of_the_mean_size": 208.8, "mean_absolute_difference_in_changes_between_members_as_percent_of_their_mean_size": 30.0}}}, {"quantity": "the mean of the two charges' relaxation energies, in eV", "methods_and_checks": ["DFT, in supercells of 120 to 224 sites, with the screened hybrid HSE06, r²SCAN with 1/ε∞ of exact exchange (DD-r²SCAN), the middle-range hybrid HISS and plain r²SCAN. Each has its own band edges and its own curves, along the line between the two charges' minima. A small v is a vacancy. These missed their lab check: 20 in HSE06, mostly in GaN, were too large by 0.17 eV on average (53% of their mean), as an offset and not a factor, though changes within a host were good to 28%."], "members": [{"member": "(+1/0)", "note": "Its own record has further notes. DD-r²SCAN's and HISS's rest on an extended curve.", "DD-r²SCAN": 1.01, "HISS": 1.21}, {"member": "(0/-1)", "note": "HSE06's, DD-r²SCAN's and HISS's rest on an extended curve.", "DD-r²SCAN": 1.02, "HISS": 1.14}]}, {"quantity": "the classical barrier to capturing a hole, in eV, where the level is in the gap and the curves give one under 2.5", "methods_and_checks": ["DFT, in supercells of 120 to 224 sites, with the screened hybrid HSE06, r²SCAN with 1/ε∞ of exact exchange (DD-r²SCAN), the middle-range hybrid HISS and plain r²SCAN. Each has its own band edges and its own curves, along the line between the two charges' minima. A small v is a vacancy. These missed their lab check: half of 16 in HSE06 were 0.12 to 2.3 eV where the measured activation energy is under 0.09, so a high one doesn't show that the real capture is slow."], "members": [{"member": "(+1/0)", "note": "Its own record has further notes. DD-r²SCAN's and HISS's rest on an extended curve.", "DD-r²SCAN": 0.04}, {"member": "(0/-1)", "note": "HSE06's, DD-r²SCAN's and HISS's rest on an extended curve.", "DD-r²SCAN": 0.02, "HISS": 0.05}]}]}